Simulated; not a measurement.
{"formula": "C19H14Cl2N2O", "space_group": "P-1", "property": "effective masses", "method": {"name": "r²SCAN+rVV10 without spin–orbit coupling or phonons, as the bare bands' conductivity masses, averaged over each edge's carriers at 300 K", "program": "The DFT code and BoltzTraP2 26.3.1"}, "notes": ["A carrier's mass is the harmonic mean over directions.", "The distance to the next band is the least at one k-point, among the states within 0.1 eV of the edge.", "A density-of-states mass gives the effective density of states at 300 K, and can lie under the conductivity mass where a band isn't parabolic.", "Values are capped at 50 mₑ. A heavier mass is only rough, and the interpolation's noise can make it far too light.", "Coordinates of k are in the reciprocal axes of the conventional cell."], "caution": "The crystal's structure or ground state is in some doubt; see the notes after the results.", "structure": {"cell": {"a": 8.81, "b": 9.039, "c": 11.282, "alpha": 64.97, "beta": 72.8, "gamma": 74.31}, "sites": [["C", "2i", 0.011, 0.2888, 0.1787], ["C", "2i", 0.001, 0.7326, 0.1446], ["C", "2i", 0.0596, 0.2654, 0.9635], ["C", "2i", 0.0504, 0.6984, 0.9273], ["C", "2i", 0.1125, 0.219, 0.746], ["C", "2i", 0.1202, 0.3299, 0.6137], ["C", "2i", 0.1743, 0.2473, 0.1773], ["C", "2i", 0.2011, 0.0592, 0.7727], ["C", "2i", 0.1971, 0.8224, 0.2768], ["C", "2i", 0.2119, 0.2801, 0.5098], ["C", "2i", 0.2255, 0.2246, 0.9627], ["C", "2i", 0.2406, 0.6994, 0.2225], ["C", "2i", 0.2802, 0.2156, 0.0686], ["C", "2i", 0.2924, 0.0092, 0.6683], ["C", "2i", 0.2909, 0.8317, 0.3515], ["C", "2i", 0.297, 0.1193, 0.5367], ["C", "2i", 0.3868, 0.5869, 0.2407], ["C", "2i", 0.4318, 0.7172, 0.3733], ["C", "2i", 0.479, 0.5973, 0.3181], ["H", "2i", 0.0528, 0.4544, 0.5931], ["H", "2i", 0.0903, 0.9143, 0.2572], ["H", "2i", 0.1949, 0.9726, 0.8754], ["H", "2i", 0.2183, 0.2382, 0.2605], ["H", "2i", 0.2185, 0.3668, 0.4074], ["H", "2i", 0.2182, 0.66, 1.0129], ["H", "2i", 0.2541, 0.9279, 0.3924], ["H", "2i", 0.3109, 0.1996, 0.8793], ["H", "2i", 0.3585, 0.8839, 0.6906], ["H", "2i", 0.3688, 0.0809, 0.455], ["H", "2i", 0.3816, 0.4733, 0.1195], ["H", "2i", 0.4104, 0.4904, 0.6667], ["H", "2i", 0.5064, 0.7223, 0.4321], ["H", "2i", 0.4454, 0.5817, 0.825], ["O", "2i", 0.2079, 0.6556, 0.9237], ["N", "2i", 0.1562, 0.6892, 0.1395], ["N", "2i", 0.4348, 0.4619, 0.1914], ["Cl", "2i", 0.1208, 0.6788, 0.6837], ["Cl", "2i", 0.4838, 0.157, 0.0715]], "relaxed_in": "r²SCAN+rVV10", "starting_structure": "a measured one from the Crystallography Open Database"}, "values": {"electron_mass_mₑ": 8.5, "electron_masses_by_direction_mₑ": {"at 13° from b": 4.3, "at 6° from [1−11]": 12, "at 16° from [10−1]": 26}, "electron_density_of_states_mass_mₑ": 5.7, "effective_density_of_conduction_states_at_300_K_per_cm3": 3.4e+20, "conduction_bottom_at": "zone-boundary point k = (0, 0.5, 0)", "distance_to_the_next_conduction_band_eV": 0.02, "hole_mass_mₑ": 12, "hole_masses_by_direction_mₑ": {"at 6° from a": 4.9, "at 23° from [1−1−1]": 33, "at 17° from the normal to the ab plane": "over 50"}, "hole_density_of_states_mass_mₑ": 8.9, "effective_density_of_valence_states_at_300_K_per_cm3": 6.6e+20, "valence_top_at": "zone-boundary point k = (0, 0, 0.5)", "distance_to_the_next_valence_band_eV": 0.01}, "ground_state": {"method": "r²SCAN+rVV10", "program": "dft", "energy_above_hull_meV_per_atom": 275, "magnetic_order": "none"}, "notes_on_the_results": {"notes": ["Holes, whose edge lies at the zone-boundary point k = (0, 0, 0.5): 4.93 mₑ at 6° from a, 33.1 at 23° from [1−1−1] and 65 at 17° from the normal to the ab plane, with a harmonic mean of 12.1. Their density-of-states mass, with all bands and valleys, is 8.85 mₑ. At the edge's own wavevector, the next band lies 0.21 eV lower. Among the states within 0.1 eV of the edge, that vertical distance falls to about 0.01 eV.", "The remaining notes are on the crystal's structure and ground state.", "Its volume ends 7% smaller than in the measured structure from which it began. The calculation leaves out thermal and zero-point expansion.", "In our tests on crystals of molecules, so narrow a gap in r²SCAN+rVV10 was typically 25 to 40% narrower than HSE06's, which may itself be too narrow."], "on_the_method": {"known_error": "We have no test on crystals of molecules or on bands as narrow as its electrons' and holes', whose masses depend strongly on the functional, and whose real carriers often hop as small polarons."}}, "run_times": {"this_property": ["r²SCAN+rVV10 single point with band energies, 5 runs (76 atoms, 12 k-points): from 12 s (bands at 33 k-points) to 82 s (bands at 320 k-points) on 16 vCPUs (AMD EPYC), summing to 3.4 min.", "BoltzTraP2, band interpolation and Boltzmann transport (76 atoms, 4 bands, 327 irreducible k-points): 3 s on 4 vCPUs (Intel Xeon).", "Together these used 55 vCPU-minutes."]}}